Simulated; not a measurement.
{"material": "BaTiO₃/BiGaO₃ on BiGaO₃(001)", "family": "junctions of perovskite oxides", "design": {"substrate": "BiGaO3", "face": "001", "first": "BaTiO3", "second": "BiGaO3"}, "junction": "BaTiO₃/BiGaO₃ on BiGaO₃(001)", "structure": "perovskite", "substrate": "BiGaO₃", "face": "(001)", "method": {"program": "dft", "version": "0.2.0 for most permittivities and relaxations of superlattices", "settings": "PAW at 520 eV. Each layer is relaxed in r²SCAN as a strained bulk crystal. Its band edges are those of a dielectric-dependent hybrid, which is PBE0 with its share of exact exchange set once to the inverse of the layer's electronic permittivity in r²SCAN. r²SCAN adds the shifts from a finer k-mesh and from spin–orbit coupling. The potentials at the atoms of an r²SCAN superlattice line up the two layers, whose middles are held while the interfaces relax, and the barriers are the mean of its two interfaces'."}, "check_against_measurements": {"summary": "The barrier for holes was compared with five measured junctions (Schafranek et al., 2011; Treske et al., 2015; Baniecki et al., 2017; Kim et al., 2019; Hoffmann et al., 2026), which are too few for a verdict. Two of the five are photoemission values that their authors think 0.3 and 0.4 eV too small, and two more junctions were left out since laboratories disagree. Its mean error was 0.58 eV in a value, more than the measured values' mean size of 0.34 eV, and 0.43 eV in a change between two junctions, which beats predicting no change (0.73 eV) only through one of the five. Two barriers calculated as 1.1 eV were measured as 0.16 and 0.30 eV, and one calculated as −0.54 eV as 0.15 eV. HSE06, which hadn't been chosen beforehand, did better on the same five, with 0.37 eV in a value and 0.16 eV in a change. The barrier for electrons did worse than predicting no change, with a mean error of 1.2 eV on six junctions, whose values were derived from valence offsets and gaps, or from tunnelling fits that their authors call underestimates (Kim et al., 2017 and 2019; Cho et al., 2021). Alloys and the gaps are unchecked.", "properties": {"barrier for holes": {"bar": "missed, with too few cases, an error in a change of 0.43 eV, against a bar of 0.35 and 0.73 for predicting no change, and an error in a value of 0.58 eV, against a bar of 0.17", "least_change_taken_as_resolved": "0.75 eV"}}, "failed": {"barrier for electrons": "an error in a change of 0.83 eV, against a bar of 0.13 and 0.27 for predicting no change"}}, "warnings": "An alloy is one small ordered cell, the interfaces are undoped, and the atoms don't vibrate. Whether a layer could be grown, or would relax its strain, separate or take another structure, is untested. Each bulk layer keeps a centre of inversion, so a ferroelectric is calculated unpolarised. The superlattice's free planes can polarise. In five junctions with a titanate, barring their moves in the plane changed the r²SCAN line-up by up to 0.05 eV. Relaxed in the DFT code's r²SCAN, eleven alloys' lattice constants lay from 0.1% below to 0.8% above the interpolated ones, so an alloy's strains can be out by that much. Two B cations in equal amounts are in rock-salt order, whose gap may be far from a random alloy's. The layers share an AO plane at one interface and a BO₂ plane at the other, and the barriers are the mean of the two. Those planes leave no charge even where the cations' valences differ, so any electron gas is left out.", "definitions": "The barrier for electrons is the second layer's conduction edge less the first's, and that for holes is the first's valence edge less the second's. Of the four methods, the last is the result, and the only one that the check against measurements speaks of. The substrate only sets the lattice in the plane. Strain is positive under tension, against a lattice that in an alloy is interpolated linearly between calculated ones.", "barriers_from_the_first_layer_into_the_second_eV": {"r²SCAN": {"electrons": 1.849, "holes": -0.718}, "HSE06": {"electrons": 1.586, "holes": -0.914}, "dielectric-dependent hybrid": {"electrons": 1.632, "holes": -0.876}, "that hybrid with spin–orbit coupling": {"electrons": 0.939, "holes": -0.844}}, "calculated_alignment": "staggered (type II)", "layers": [{"material": "BaTiO₃", "is_an_ordered_model_of_an_alloy": false, "strains_along_the_cell_vectors_in_the_plane_percent": [-2.9, -2.9], "principal_strains_in_the_plane_percent": [-2.9, -2.9], "strain_along_the_growth_percent": 2.28, "mean_bonds_A": {"Ti–O": 1.974}, "mean_B_O_B_angles_degrees": {"in the plane": 180.0, "across the plane": 180.0}, "electronic_permittivity_r2scan": 5.99, "share_of_exact_exchange": 0.167, "orbitals_of_the_edges_r2scan": {"valence": {"O 2p": 1.0}, "conduction": {"Ti 3d": 1.0}}, "gap_eV": {"r²SCAN": 2.148, "HSE06": 3.22, "dielectric-dependent hybrid": 3.209, "that hybrid with spin–orbit coupling": 3.198}, "structure_before_relaxing_A": {"symbols": ["O", "O", "O", "O", "O", "O", "O", "O", "O", "O", "O", "O", "Ti", "Ti", "Ti", "Ti", "Ba", "Ba", "Ba", "Ba"], "cell": [[5.485, 0.0, 0.0], [0.0, 5.485, 0.0], [0.0, 0.0, 8.130458]], "positions": [[1.234125, 1.508375, -0.203284], [3.976625, 1.234125, 0.203284], [1.508375, 4.250875, -0.203284], [4.250875, 3.976625, 0.203284], [0.274219, 0.0, 2.032615], [2.468281, 2.7425, 2.032615], [1.234125, 1.508375, 4.268513], [3.976625, 1.234125, 3.861945], [1.508375, 4.250875, 4.268513], [4.250875, 3.976625, 3.861945], [-0.274219, 0.0, 6.097844], [3.016719, 2.7425, 6.097844], [0.0, 0.0, 0.0], [2.7425, 2.7425, 0.0], [0.0, 0.0, 4.065229], [2.7425, 2.7425, 4.065229], [2.7425, 0.0, 2.032615], [0.0, 2.7425, 2.032615], [2.7425, 0.0, 6.097844], [0.0, 2.7425, 6.097844]]}, "structure_after_relaxing_A": {"symbols": ["O", "O", "O", "O", "O", "O", "O", "O", "O", "O", "O", "O", "Ti", "Ti", "Ti", "Ti", "Ba", "Ba", "Ba", "Ba"], "cell": [[5.485, 0.0, 0.0], [0.0, 5.485, 0.0], [0.0, 0.0, 8.169788]], "positions": [[1.371212, 1.371288, 8.169816], [4.113712, 1.371212, -2.8e-05], [1.371288, 4.113788, 8.169816], [4.113788, 4.113712, -2.8e-05], [6.2e-05, -7.9e-05, 2.042447], [2.742438, 2.742421, 2.042447], [1.371212, 1.371288, 4.084866], [4.113712, 1.371212, 4.084922], [1.371288, 4.113788, 4.084866], [4.113788, 4.113712, 4.084922], [5.484938, 7.9e-05, 6.127341], [2.742562, 2.742579, 6.127341], [-0.0, -0.0, 0.0], [2.7425, 2.7425, 0.0], [-0.0, 0.0, 4.084894], [2.7425, 2.7425, 4.084894], [2.742523, -5e-06, 2.042447], [-2.3e-05, 2.742495, 2.042447], [2.742477, 5e-06, 6.127341], [2.3e-05, 2.742505, 6.127341]]}}, {"material": "BiGaO₃", "is_an_ordered_model_of_an_alloy": false, "strains_along_the_cell_vectors_in_the_plane_percent": [0.0, 0.0], "principal_strains_in_the_plane_percent": [0.0, 0.0], "strain_along_the_growth_percent": -0.16, "mean_bonds_A": {"Ga–O": 1.998}, "mean_B_O_B_angles_degrees": {"in the plane": 152.0, "across the plane": 151.9}, "electronic_permittivity_r2scan": 6.21, "share_of_exact_exchange": 0.161, "orbitals_of_the_edges_r2scan": {"valence": {"O 2p": 0.822, "Bi 6s": 0.164}, "conduction": {"O 2s": 0.124, "O 2p": 0.191, "Bi 6p": 0.683}}, "gap_eV": {"r²SCAN": 3.28, "HSE06": 3.892, "dielectric-dependent hybrid": 3.966, "that hybrid with spin–orbit coupling": 3.294}, "structure_before_relaxing_A": {"symbols": ["O", "O", "O", "O", "O", "O", "O", "O", "O", "O", "O", "O", "Ga", "Ga", "Ga", "Ga", "Bi", "Bi", "Bi", "Bi"], "cell": [[5.485, 0.0, 0.0], [0.0, 5.485, 0.0], [0.0, 0.0, 7.757]], "positions": [[1.234125, 1.508375, -0.193924], [3.976625, 1.234125, 0.193924], [1.508375, 4.250875, -0.193924], [4.250875, 3.976625, 0.193924], [0.274251, 0.0, 1.93925], [2.468249, 2.7425, 1.93925], [1.234125, 1.508375, 4.072424], [3.976625, 1.234125, 3.684576], [1.508375, 4.250875, 4.072424], [4.250875, 3.976625, 3.684576], [-0.274251, 0.0, 5.81775], [3.016751, 2.7425, 5.81775], [0.0, 0.0, 0.0], [2.7425, 2.7425, 0.0], [0.0, 0.0, 3.8785], [2.7425, 2.7425, 3.8785], [2.7425, 0.0, 1.93925], [0.0, 2.7425, 1.93925], [2.7425, 0.0, 5.81775], [0.0, 2.7425, 5.81775]]}, "structure_after_relaxing_A": {"symbols": ["O", "O", "O", "O", "O", "O", "O", "O", "O", "O", "O", "O", "Ga", "Ga", "Ga", "Ga", "Bi", "Bi", "Bi", "Bi"], "cell": [[5.485, 0.0, 0.0], [0.0, 5.485, 0.0], [0.0, 0.0, 7.744356]], "positions": [[1.114588, 1.609812, 7.412013], [3.857088, 1.132688, 0.332342], [1.627912, 4.352312, 7.412013], [4.370412, 3.875188, 0.332342], [0.471146, 0.115217, 1.936089], [2.271354, 2.857717, 1.936089], [1.114588, 1.609812, 4.20452], [3.857088, 1.132688, 3.539835], [1.627912, 4.352312, 4.20452], [4.370412, 3.875188, 3.539835], [5.013854, -0.115217, 5.808267], [3.213646, 2.627283, 5.808267], [0.0, -0.0, -0.0], [2.7425, 2.7425, -0.0], [-0.0, -0.0, 3.872178], [2.7425, 2.7425, 3.872178], [2.778599, -0.223536, 1.936089], [-0.036099, 2.518964, 1.936089], [2.706401, 0.223536, 5.808267], [0.036099, 2.966036, 5.808267]]}}], "superlattice": {"thicknesses_A": {"BaTiO₃": 22.5, "BiGaO₃": 25.2}, "atoms_held": [1, 3, 6, 8, 11, 14, 17, 20, 23, 26, 29, 31, 34, 36, 39, 42, 45, 48, 51, 53, 56, 59, 63, 66, 70, 73, 76, 79, 82, 85, 89, 92, 95, 98, 102, 105, 108, 111, 115, 118], "structure_before_relaxing_A": {"symbols": ["O", "O", "O", "O", "O", "O", "O", "O", "O", "O", "O", "O", "O", "O", "O", "O", "O", "O", "O", "O", "O", "O", "O", "O", "O", "O", "O", "O", "O", "O", "O", "O", "O", "Ti", "Ti", "Ti", "Ti", "Ti", "Ti", "Ti", "Ti", "Ti", "Ti", "Ti", "Ba", "Ba", "Ba", "Ba", "Ba", "Ba", "Ba", "Ba", "Ba", "Ba", "Ba", "O", "O", "O", "O", "O", "O", "O", "O", "O", "O", "O", "O", "O", "O", "O", "O", "O", "O", "O", "O", "O", "O", "O", "O", "O", "O", "O", "O", "O", "O", "O", "O", "O", "O", "O", "O", "O", "O", "O", "Ga", "Ga", "Ga", "Ga", "Ga", "Ga", "Ga", "Ga", "Ga", "Ga", "Ga", "Ga", "Ga", "Bi", "Bi", "Bi", "Bi", "Bi", "Bi", "Bi", "Bi", "Bi", "Bi", "Bi", "Bi", "Bi"], "cell": [[5.485, 0.0, 0.0], [0.0, 5.485, 0.0], [0.0, 0.0, 47.636074]], "positions": [[1.371212, 1.371288, 2.8e-05], [1.371212, 1.371288, 8.169816], [1.371212, 1.371288, 16.339604], [4.113712, 1.371212, 8.16976], [4.113712, 1.371212, 16.339548], [1.371288, 4.113788, 2.8e-05], [1.371288, 4.113788, 8.169816], [1.371288, 4.113788, 16.339604], [4.113788, 4.113712, 8.16976], [4.113788, 4.113712, 16.339548], [6.2e-05, 5.484921, 2.042447], [6.2e-05, 5.484921, 10.212235], [6.2e-05, 5.484921, 18.382023], [2.742438, 2.742421, 2.042447], [2.742438, 2.742421, 10.212235], [2.742438, 2.742421, 18.382023], [1.371212, 1.371288, 4.084866], [1.371212, 1.371288, 12.254654], [1.371212, 1.371288, 20.424442], [4.113712, 1.371212, 4.084922], [4.113712, 1.371212, 12.25471], [4.113712, 1.371212, 20.424498], [1.371288, 4.113788, 4.084866], [1.371288, 4.113788, 12.254654], [1.371288, 4.113788, 20.424442], [4.113788, 4.113712, 4.084922], [4.113788, 4.113712, 12.25471], [4.113788, 4.113712, 20.424498], [5.484938, 7.9e-05, 6.127341], [5.484938, 7.9e-05, 14.297129], [2.742562, 2.742579, 6.127341], [2.742562, 2.742579, 14.297129], [2.742562, 2.742579, 22.466917], [0.0, 0.0, 0.0], [0.0, 0.0, 8.169788], [0.0, 0.0, 16.339576], [2.7425, 2.7425, 8.169788], [2.7425, 2.7425, 16.339576], [0.0, 0.0, 4.084894], [0.0, 0.0, 12.254682], [0.0, 0.0, 20.42447], [2.7425, 2.7425, 4.084894], [2.7425, 2.7425, 12.254682], [2.7425, 2.7425, 20.42447], [2.742523, 5.484995, 2.042447], [2.742523, 5.484995, 10.212235], [2.742523, 5.484995, 18.382023], [5.484977, 2.742495, 2.042447], [5.484977, 2.742495, 10.212235], [5.484977, 2.742495, 18.382023], [2.742477, 5e-06, 6.127341], [2.742477, 5e-06, 14.297129], [2.3e-05, 2.742505, 6.127341], [2.3e-05, 2.742505, 14.297129], [2.3e-05, 2.742505, 22.466917], [1.114588, 1.609812, 24.070663], [1.114588, 1.609812, 31.815019], [1.114588, 1.609812, 39.559375], [3.857088, 1.132688, 24.735348], [3.857088, 1.132688, 32.479704], [3.857088, 1.132688, 40.22406], [3.857088, 1.132688, 0.332342], [1.627912, 4.352312, 24.070663], [1.627912, 4.352312, 31.815019], [1.627912, 4.352312, 39.559375], [4.370412, 3.875188, 24.735348], [4.370412, 3.875188, 32.479704], [4.370412, 3.875188, 40.22406], [4.370412, 3.875188, 0.332342], [0.471146, 0.115217, 26.339095], [0.471146, 0.115217, 34.083451], [0.471146, 0.115217, 41.827807], [2.271354, 2.857717, 26.339095], [2.271354, 2.857717, 34.083451], [2.271354, 2.857717, 41.827807], [1.114588, 1.609812, 28.607526], [1.114588, 1.609812, 36.351882], [1.114588, 1.609812, 44.096238], [3.857088, 1.132688, 27.942841], [3.857088, 1.132688, 35.687197], [3.857088, 1.132688, 43.431553], [1.627912, 4.352312, 28.607526], [1.627912, 4.352312, 36.351882], [1.627912, 4.352312, 44.096238], [4.370412, 3.875188, 27.942841], [4.370412, 3.875188, 35.687197], [4.370412, 3.875188, 43.431553], [5.013854, 5.369783, 22.466917], [5.013854, 5.369783, 30.211273], [5.013854, 5.369783, 37.955629], [5.013854, 5.369783, 45.699985], [3.213646, 2.627283, 30.211273], [3.213646, 2.627283, 37.955629], [3.213646, 2.627283, 45.699985], [0.0, 0.0, 24.403006], [0.0, 0.0, 32.147362], [0.0, 0.0, 39.891718], [2.7425, 2.7425, 24.403006], [2.7425, 2.7425, 32.147362], [2.7425, 2.7425, 39.891718], [2.7425, 2.7425, 0.0], [0.0, 0.0, 28.275184], [0.0, 0.0, 36.01954], [0.0, 0.0, 43.763896], [2.7425, 2.7425, 28.275184], [2.7425, 2.7425, 36.01954], [2.7425, 2.7425, 43.763896], [2.778599, 5.261464, 26.339095], [2.778599, 5.261464, 34.083451], [2.778599, 5.261464, 41.827807], [5.448901, 2.518964, 26.339095], [5.448901, 2.518964, 34.083451], [5.448901, 2.518964, 41.827807], [2.706401, 0.223536, 22.466917], [2.706401, 0.223536, 30.211273], [2.706401, 0.223536, 37.955629], [2.706401, 0.223536, 45.699985], [0.036099, 2.966036, 30.211273], [0.036099, 2.966036, 37.955629], [0.036099, 2.966036, 45.699985]]}, "structure_after_relaxing_A": {"symbols": ["O", "O", "O", "O", "O", "O", "O", "O", "O", "O", "O", "O", "O", "O", "O", "O", "O", "O", "O", "O", "O", "O", "O", "O", "O", "O", "O", "O", "O", "O", "O", "O", "O", "Ti", "Ti", "Ti", "Ti", "Ti", "Ti", "Ti", "Ti", "Ti", "Ti", "Ti", "Ba", "Ba", "Ba", "Ba", "Ba", "Ba", "Ba", "Ba", "Ba", "Ba", "Ba", "O", "O", "O", "O", "O", "O", "O", "O", "O", "O", "O", "O", "O", "O", "O", "O", "O", "O", "O", "O", "O", "O", "O", "O", "O", "O", "O", "O", "O", "O", "O", "O", "O", "O", "O", "O", "O", "O", "O", "Ga", "Ga", "Ga", "Ga", "Ga", "Ga", "Ga", "Ga", "Ga", "Ga", "Ga", "Ga", "Ga", "Bi", "Bi", "Bi", "Bi", "Bi", "Bi", "Bi", "Bi", "Bi", "Bi", "Bi", "Bi", "Bi"], "cell": [[5.485, 0.0, 0.0], [0.0, 5.485, 0.0], [0.0, 0.0, 47.636074]], "positions": [[1.364631, 1.359828, -0.173179], [1.371212, 1.371288, 8.169816], [1.365233, 1.363521, 16.317324], [4.113712, 1.371212, 8.16976], [4.11132, 1.364772, 16.325538], [1.380928, 4.117152, -0.12606], [1.371288, 4.113788, 8.169816], [1.363867, 4.1083, 16.314387], [4.113788, 4.113712, 8.16976], [4.109845, 4.109892, 16.321441], [0.04437, 5.494277, 2.016781], [6.2e-05, 5.484921, 10.212235], [0.005637, 5.47042, 18.355518], [2.697469, 2.732981, 2.118442], [2.742438, 2.742421, 10.212235], [2.72106, 2.741021, 18.336006], [1.375065, 1.353982, 4.11097], [1.371212, 1.371288, 12.254654], [1.329554, 1.349027, 20.385193], [4.123442, 1.361525, 4.086075], [4.113712, 1.371212, 12.25471], [4.069409, 1.324599, 20.330865], [1.368126, 4.109841, 4.110246], [1.371288, 4.113788, 12.254654], [1.348451, 4.09201, 20.415022], [4.120561, 4.114083, 4.077673], [4.113788, 4.113712, 12.25471], [4.086471, 4.077833, 20.354154], [5.478946, -0.001363, 6.120481], [5.484938, 7.9e-05, 14.297129], [2.7459, 2.74146, 6.169721], [2.742562, 2.742579, 14.297129], [2.819218, 2.532975, 22.358341], [-0.041711, 0.059447, 0.087517], [0.0, 0.0, 8.169788], [0.004038, 0.005389, 16.29983], [2.7425, 2.7425, 8.169788], [2.743429, 2.749796, 16.322168], [-0.006591, 0.009325, 4.149313], [0.0, 0.0, 12.254682], [0.040446, 0.042438, 20.335585], [2.72641, 2.74749, 4.041935], [2.7425, 2.7425, 12.254682], [2.777339, 2.795087, 20.366097], [2.736708, 5.476888, 2.029419], [2.742523, 5.484995, 10.212235], [2.746333, 5.491786, 18.354063], [5.478805, 2.754888, 2.063499], [5.484977, 2.742495, 10.212235], [5.484231, 2.745239, 18.34295], [2.740625, -0.000474, 6.134087], [2.742477, 5e-06, 14.297129], [-0.003346, 2.743585, 6.136092], [2.3e-05, 2.742505, 14.297129], [0.048232, 2.812856, 22.402741], [1.14515, 1.625557, 24.417409], [1.114588, 1.609812, 31.815019], [1.139622, 1.604326, 39.555134], [3.857296, 1.144049, 24.39343], [3.857088, 1.132688, 32.479704], [3.920126, 1.18428, 40.244287], [4.101801, 1.329072, 0.080396], [1.689643, 4.388513, 24.133264], [1.627912, 4.352312, 31.815019], [1.641975, 4.356891, 39.562601], [4.311142, 3.971084, 24.659078], [4.370412, 3.875188, 32.479704], [4.408726, 3.86191, 40.197456], [4.207149, 4.011597, 0.055452], [0.04264, 0.18157, 26.345361], [0.471146, 0.115217, 34.083451], [0.455488, 0.098358, 41.811901], [2.410927, 2.868531, 26.366612], [2.271354, 2.857717, 34.083451], [2.300072, 2.864617, 41.803331], [1.081419, 1.645366, 28.492577], [1.114588, 1.609812, 36.351882], [1.224326, 1.51465, 44.14203], [3.810423, 1.122679, 28.133703], [3.857088, 1.132688, 35.687197], [3.848783, 1.079606, 43.522246], [1.538147, 4.308048, 28.643985], [1.627912, 4.352312, 36.351882], [1.703008, 4.397915, 43.921685], [4.263878, 3.988966, 27.95275], [4.370412, 3.875188, 35.687197], [4.4103, 3.812306, 43.46788], [5.231667, 5.513548, 22.383584], [5.030265, 5.376121, 30.246593], [5.013854, 5.369783, 37.955629], [5.230795, 5.288216, 45.659411], [3.176062, 2.625794, 30.235523], [3.213646, 2.627283, 37.955629], [3.093543, 2.638591, 45.66442], [0.149287, -0.028611, 24.361379], [0.0, 0.0, 32.147362], [-0.00629, 0.011196, 39.88025], [2.746842, 2.775261, 24.388914], [2.7425, 2.7425, 32.147362], [2.749969, 2.738516, 39.875683], [2.723979, 2.773035, 0.036149], [0.024725, 0.007538, 28.335287], [0.0, 0.0, 36.01954], [-0.005531, -0.012852, 43.736147], [2.795786, 2.773613, 28.306116], [2.7425, 2.7425, 36.01954], [2.717125, 2.749041, 43.741592], [3.181593, 5.221242, 26.32341], [2.778599, 5.261464, 34.083451], [2.689705, 5.229745, 41.878818], [5.728525, 2.454435, 26.344107], [5.448901, 2.518964, 34.083451], [5.397708, 2.53525, 41.763496], [2.990649, 0.248184, 22.550205], [2.800274, 0.261361, 30.160011], [2.706401, 0.223536, 37.955629], [2.58735, 0.331447, 45.569901], [0.124994, 2.990045, 30.250876], [0.036099, 2.966036, 37.955629], [-0.165677, 3.060658, 45.846452]]}}, "run_times": ["r²SCAN relaxation of a strained layer in the DFT code, 4 runs (20 atoms): 19 to 55 s each on 16 vCPUs (AMD EPYC, Intel Xeon).", "r²SCAN bands and permittivity of a strained layer in the DFT code, 2 runs (20 atoms): 90 to 160 s each on 16 vCPUs (Intel Xeon).", "r²SCAN, HSE06, dielectric-dependent hybrid and spin–orbit levels of a strained layer in the DFT code, 2 runs (20 atoms): 94 to 135 s each on 16 vCPUs (AMD EPYC, Intel Xeon).", "r²SCAN relaxation of the superlattice (120 atoms): 345 s on 16 vCPUs (AMD EPYC)."]}